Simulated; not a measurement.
{"formula": "UON", "space_group": "Pnma", "property": "band gap", "method": {"name": "HSE06, without phonons or spin–orbit coupling", "program": "dft", "known_error": "We have no test on such magnets, and in our tests on four magnetic dioxides of actinides HSE06 missed the measured gap by 0.3 eV on average."}, "notes": ["Spin–orbit coupling, which is left out, splits the 5f bands of uranium, and may change this gap markedly.", "HSE06 with spin–orbit coupling isn't set up here for magnets.", "Coordinates of k are in the reciprocal axes of the conventional cell.", "The remaining notes are on the crystal's structure and ground state.", "A partly filled 5f shell has several states in r²SCAN, and a calculation can end in one that is up to 0.1 eV per atom above the lowest, with another gap and another ranking of the magnetic orders. In our tests against measurement, r²SCAN bound U₂N₃ too strongly, by 0.12 to 0.15 eV per atom, though it had UN's formation energy right.", "The ground state's moments on uranium are the spins alone, without the orbital moments that spin–orbit coupling brings. The real moments on uranium, and their order, may be quite different, or they may vanish.", "r²SCAN puts the filled 5f levels of uranium too high and the empty ones too low, so the real gap may be much wider than r²SCAN's.", "The ground state's two gaps alone don't show whether spin–orbit coupling has inverted the bands.", "r²SCAN can choose the wrong magnetic order, or give one to a crystal that really has none."], "caution": "The crystal's structure or ground state is in some doubt; see the notes after the results.", "structure": {"cell": {"a": 7.535, "b": 3.776, "c": 5.392}, "sites": [["U", "4c", 0.127, 0.25, 0.235], ["O", "4c", 0.3837, 0.25, 0.9706], ["N", "4c", 0.3701, 0.25, 0.4698]], "relaxed_in": "r²SCAN", "starting_structure": "a calculated one from the Alexandria database"}, "values": {"band_gap_eV": 2.2, "gap_type": "direct", "valence_top_at": "Γ", "conduction_bottom_at": "Γ", "least_direct_gap_eV": 2.2, "band_gap_with_spin_orbit_eV": null}, "ground_state": {"method": "r²SCAN", "program": "dft", "energy_above_hull_meV_per_atom": 0, "band_gap_eV": 0.39, "band_gap_with_spin_orbit_eV": 0.16, "magnetic_order": "antiferromagnetic", "kind_of_order_is_decided_in_this_method": false}, "notes_on_the_results": {"notes": ["The conduction bands are as low at the zone-boundary point k = (0, 0.5, 0.5), to within 0.01 eV.", "The remaining notes are on the crystal's structure and ground state.", "The magnetic order is undecided, since the lowest states are too close to rank with confidence.", "The gap depends on the order: in r²SCAN and on the same k-points, another state, with a net moment of 1.0 μB per formula unit, has no gap."]}, "run_times": {"this_property": ["HSE06 single point with band energies, 2 runs (12 atoms, 64 k-points, bands at 3 k-points, spin-polarised): 96 s to 3.1 min each on 16 vCPUs.", "PBEsol+U single point, 2 runs (12 atoms, 16 k-points, spin-polarised): 21 to 25 s each on 4 vCPUs (Intel Xeon).", "PBEsol+U search for the lowest filling of the orbitals (12 atoms, 16 k-points, spin-polarised, light settings): 45 s on 4 vCPUs (Intel Xeon).", "Together these used 82 vCPU-minutes."]}}